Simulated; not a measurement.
{"formula": "CsNaPH", "space_group": "P3m1", "property": "relaxed structure and formation energy", "method": {"name": "r²SCAN+rVV10", "program": "dft"}, "notes": ["A learned potential took the relaxation's first steps, and DFT finished it. No distortion of lower symmetry was looked for, except any that an order of spins or orbitals brings, so the crystal may be unstable against one.", "The hull is built from a list of measured and predicted phases of these elements, in the same method. Most of those were relaxed by a learned potential and then loosely by DFT, which in a few left the potential's cell as it was.", "The formation energy leaves out zero-point energy, which matters with so much hydrogen.", "The formation energy is relative to bcc Cs, bcc Na, black P (measured enthalpies usually start from red P or else from white P, which lies higher) and H₂ molecules.", "Our list of phases has no other structure of this formula, so none was compared.", "The gap in r²SCAN+rVV10 is typically 20 to 30% too narrow, by our tests."], "values": {"formation_energy_eV_per_atom": -0.454, "energy_above_hull_meV_per_atom": 0, "cohesive_energy_eV_per_atom": 2.4, "band_gap_eV": 1.51, "gap_is_direct": false, "least_direct_gap_eV": 1.66, "density_g_per_cm3": 2.91, "volume_Å3_per_atom": 26.77, "magnetic_order": "none", "dimensions_of_bonding": 3, "is_polar": true, "nearest_neighbours_Å": {"P–H": 1.44, "Na–P": 2.93, "Cs–H": 3.09}, "neighbours": {"Cs": "3 H at 3.09 Å, 6 Na (3 at 3.77 and 3 at 3.81 Å) and 6 P (3 at 3.77 and 3 at 3.80 Å)", "Na": "3 P at 2.93 Å [NaP₃ trigonal plane]", "P": "1 H at 1.44 Å, 3 Na at 2.93 Å and 6 Cs (3 at 3.77 and 3 at 3.80 Å)", "H": "1 P at 1.44 Å and 3 Cs at 3.09 Å"}, "lowest_mixture_of_other_formulas": [{"formula": "Cs5P4", "space_group": "C2/m", "share_of_atoms": 0.409, "formation_energy_eV_per_atom": -0.573, "structure_is_from": "Alexandria"}, {"formula": "NaH", "space_group": "Fm-3m", "share_of_atoms": 0.318, "formation_energy_eV_per_atom": -0.3, "structure_is_from": "the Materials Project"}, {"formula": "Na2PH", "space_group": "Cmcm", "share_of_atoms": 0.182, "formation_energy_eV_per_atom": -0.435, "structure_is_by_analogy": true}, {"formula": "CsPH2", "space_group": "P2_1", "share_of_atoms": 0.091, "formation_energy_eV_per_atom": -0.4, "structure_is_from": "our own calculations"}], "energy_above_that_mixture_meV_per_atom": -8}, "structure": {"cell": {"a": 5.08, "c": 4.791}, "sites": [["Cs", "1a", 0, 0, 0], ["Na", "1b", "1/3", "2/3", 0.4931], ["P", "1c", "2/3", "1/3", 0.4958], ["H", "1c", "2/3", "1/3", 0.7965]], "relaxed_in": "r²SCAN+rVV10", "before_relaxation": {"source": "a guess, made by putting other elements into another crystal's structure, and relaxing or resizing it with learned potentials", "space_group": "P3m1", "cell": {"a": 5.077, "c": 4.859}, "sites": [["Cs", "1a", 0, 0, 0], ["Na", "1b", "1/3", "2/3", 0.4929], ["P", "1c", "2/3", "1/3", 0.4925], ["H", "1c", "2/3", "1/3", 0.7894]]}}, "notes_on_the_results": {"notes": ["The relaxed crystal is itself among the listed phases, one built by analogy with a form of CsNaAsH.", "No moments survive from a start with parallel spins.", "The band gap is indirect, from A to Γ. The least direct gap lies at Γ."], "on_the_method": {"known_error": "On compounds with a large volume per atom in our tests, it missed measured formation enthalpies by 0.06 eV per atom and volumes by 1.7% on average. Its competing phases and elements may have used any of our builds. Put on one zero, their energies agreed within 0.13 meV per atom in nine of ten, but about one magnetic run in fifty ended in another state."}}, "run_times": {"relaxation_and_ground_state": ["The learned potential PET-MAD, first guess at the structure, which DFT may not use (4 atoms): 13 s on 4 vCPUs (AMD EPYC).", "r²SCAN+rVV10 single point, 2 runs (4 atoms): 7 s (5×5×5 k-mesh, spin-polarised) and 8 s (486 k-points) on 4 vCPUs.", "r²SCAN+rVV10 relaxation (4 atoms, 5×5×5 k-mesh, 5 steps): 8 s on 4 vCPUs (AMD EPYC).", "r²SCAN+rVV10 single point with band energies, 2 runs (4 atoms, 5×5×5 k-mesh): 5 s (bands at 17 k-points) and 7 s (bands at 93 k-points) on 4 vCPUs (AMD EPYC).", "Together these used 3.2 vCPU-minutes."]}}